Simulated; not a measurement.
{"formula": "RbBi2", "space_group": "Fd-3m", "property": "relaxed structure and ground state", "method": {"name": "BLYP", "program": "dft", "in_general": "The crystal is relaxed with density functional theory in a plane-wave PAW code, using BLYP, a GGA functional, with spin. DFT starts from a learned potential's guess (PET-MAD or PET-OMat) where that lies near the starting structure, and from the starting structure too where the guess goes far. A few collinear magnetic orders are tried wherever a moment survives, and the relaxation keeps the starting symmetry unless such an order lowers it. All this is at 0 K, for perfectly ordered crystals, without zero-point energy, spin–orbit coupling, a Hubbard U or long-range dispersion forces."}, "structure": {"origin_choice": 2, "cell": {"a": 9.943}, "sites": [["Rb", "8a", 0.125, 0.125, 0.125], ["Bi", "16d", 0.5, 0.5, 0.5]], "relaxed_in": "BLYP", "starting_structure": "a calculated one from the Materials Project", "before_relaxation": {"space_group": "Fd-3m", "origin_choice": 2, "cell": {"a": 9.603}, "sites": [["Rb", "8a", 0.125, 0.125, 0.125], ["Bi", "16d", 0.5, 0.5, 0.5]]}}, "values": {"volume_Å3_per_atom": 40.96, "density_g_per_cm3": 6.8, "formation_energy_eV_per_atom": -0.288, "band_gap_eV": 0.0, "magnetic_order": "none"}, "notes_on_the_results": {"notes": ["Relaxed RbBi₂: space group Fd-3m, 6 atoms in the primitive cell, 40.96 Å³ per atom, 6.80 g/cm³", "Neighbours: Rb has 12 Bi at 4.12 Å and 4 Rb at 4.31 Å. Bi has 6 Bi at 3.52 Å and 6 Rb at 4.12 Å.", "Formation energy: −0.288 eV per atom, from bcc Rb (space group Im-3m) and rhombohedral Bi (space group R-3m).", "The final k-mesh (8×8×8) was chosen by PBEsol single points, as the coarsest of those tried that came within 3 meV per atom and 0.03 GPa of a run with 24,389 points. A metal's energy can swing from one mesh to the next, so the next finer ones needn't come as near.", "Magnetism: no moments. No lower state came from starting with parallel or opposed spins.", "Band gap (BLYP): none, so it is a metal. The density of states at the Fermi level, averaged over about 0.1 eV, is 0.48 per eV per atom. It comes from the bands on a denser k-mesh, of about 3,000 points, which leaves it uncertain by about 5%."]}, "run_times": {"this_calculation": ["BLYP single point, 8 runs: from 3 s (6 atoms, 5×5×5 k-mesh, spin-polarised, light settings) to 20 s (12 atoms, 64 k-points, spin-polarised, light settings) on 4 vCPUs, summing to 75 s.", "BLYP relaxation, 2 runs (6 atoms): 6 s (6×6×6 k-mesh, 5 steps) and 18 s (8×8×8 k-mesh, 4 steps) on 4 vCPUs.", "PBEsol single point, 5 runs (6 atoms): from 12 s (432 k-points) to 2.6 min (29×29×29 k-mesh) on 4 vCPUs (Intel Xeon), summing to 3.7 min.", "BLYP single point with band energies (6 atoms, 8×8×8 k-mesh, bands at 132 k-points): 19 s on 4 vCPUs (Intel Xeon).", "Together these used 23 vCPU-minutes."]}}